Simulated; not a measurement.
{"formula": "Cu2B2SeS3", "space_group": "C2", "property": "point defect", "of": {"defect": "S vacancy", "site": ["S", "4c", 0.2499, 0.7674, 0.3059]}, "method": {"name": "r²SCAN supercell at one k-point, searched from several starting structures in PBEsol, corrected for its size, and set against HSE06's band edges", "program": "VASP 6.6.1, with our DFT code for the band edges and the permittivity, and pydefect 0.10.1 for the correction", "known_error": "Seven anion vacancies' levels were 0.6 eV from measured ones on average; formation energies were 0.5 eV off for Schottky and Frenkel pairs, nearly all in halides, and a like calculation of neutral oxygen vacancies was 0.8 eV off."}, "notes": ["The remaining notes are on the crystal's structure and ground state.", "r²SCAN puts Cu's and Ag's filled d levels too high, so such a compound's gap is typically 0.6 to 1.1 eV too narrow, and can close."], "caution": "Some of these results are doubtful; see the notes after them.", "values": {"host_band_gap_eV": 2.57, "stable_charges": [2, 0, -1, -2], "further_charges_may_be_stable": true, "transition_levels": [{"charges": "+2/0", "above_valence_band_eV": 0.46, "below_conduction_band_eV": 2.11}, {"charges": "0/-1", "above_valence_band_eV": 1.59, "below_conduction_band_eV": 0.98}, {"charges": "-1/-2", "above_valence_band_eV": 1.94, "below_conduction_band_eV": 0.63}], "formation_energy_with_fermi_level_at_valence_band_top_eV": {"+2": 1.43, "+1": 2.37, "0": 2.34, "-1": 3.93, "-2": 5.87}, "formation_energy_with_fermi_level_in_mid_gap_eV": 2.34, "growth_for_these_energies": {"favours_the_defect": "most", "chemical_potentials_from_elements_at_0_K_eV": {"S": -0.66}, "in_equilibrium_with": ["the phases into which the crystal would decompose, in its place", "solid BS from our own calculations", "solid CuBS₂ from the Materials Project", "solid CuB₄S₂ from our own calculations"]}, "opposite_growth": {"chemical_potentials_from_elements_at_0_K_eV": {"S": -0.58}, "in_equilibrium_with": ["the phases into which the crystal would decompose, in its place", "solid BS from our own calculations", "solid B₂S₃ from our own calculations"], "adds_to_formation_energy_eV": 0.08}, "unpaired_electrons": {"+2": 0, "0": 0, "-1": 1, "-2": 0}, "capture_of_a_carrier": {"charge_before": -1, "captures": "hole", "zero_phonon_line_eV": 1.59, "relaxation_energy_eV": 0.15, "mean_phonon_energy_meV": 49, "huang_rhys_factor": 3.0, "classical_barrier_to_nonradiative_capture_eV": 3.56, "emission_peak_if_radiative_eV": 1.44, "emission_width_at_300_K_eV": 0.23}}, "structure": {"cell": {"a": 10.436, "b": 5.014, "c": 5.116, "beta": 118.37}, "sites": [["Cu", "4c", 0.1335, 0, 0.8728], ["B", "4c", 0.1283, 0.5226, 0.3879], ["Se", "2a", 0, 0.3104, 0], ["S", "2b", 0, 0.7168, 0.5], ["S", "4c", 0.2499, 0.7674, 0.3059]], "relaxed_in": "r²SCAN", "starting_structure": "a calculated one from the Open Quantum Materials Database"}, "ground_state": {"method": "r²SCAN", "program": "our DFT code", "energy_above_hull_meV_per_atom": 21, "magnetic_order": "none"}, "notes_on_the_results": {"notes": ["Charges from +2 to −4 were calculated, in a supercell of 64 atoms whose images lie 10.2 Å apart. There, at one mean-value k-point, away from Γ, VASP relaxed 21 defect structures with PBEsol, and then, with r²SCAN, the best at each charge that the defect held. A relaxation stops, often at its first step in the second functional, once it is predicted to gain under 4 meV more in the first or 8 meV in the second, and that gain is counted. One that runs out of steps may have up to 50 meV left. The size correction (after Kumagai and Oba) uses a static permittivity of 9.2 to 9.5 by axis. Of two sites it is on the one that is lowest at a charge of +2, by 0.13 eV in PBEsol. Its other charges were started only there, and on another site its levels may differ.", "Aligned by the mean electrostatic potential, HSE06's valence-band top lies 0.67 eV below r²SCAN's, and its conduction-band bottom 0.08 eV above r²SCAN's, whose gap is 1.82 eV with the supercell's settings. Unless it is said below, a deep level stays put while those edges move, so its depth changes by that edge's shift.", "The level (+2/0) takes more than one electron at once (negative U), and there the charge +1 lies 0.48 eV higher.", "At a charge of +2, its 2 nearest B (at first 1.95 Å away) move about 0.7 Å outwards, and its 2 nearest Cu (at first 2.28 Å away) move about 0.45 Å outwards. At a charge of 0, one Cu atom nearby moves 2.1 Å, into the empty site, and then has 2 B at 2.11 to 2.18 Å and 2 Cu at 2.34 to 2.71 Å, while one other Cu atom moves 1.4 Å towards the site. At a charge of −1, with one unpaired electron and 49% of the atoms' spin on one Cu and two B, one Cu atom nearby moves 2.0 Å, into the empty site, and then has 2 B at 2.05 to 2.13 Å and 2 Cu at 2.31 to 2.84 Å, while one other Cu atom moves 1.3 Å towards the site. At a charge of −2, one Cu atom nearby moves 1.9 Å, and then has 1 B at 1.94 Å, 1 S at 2.32 Å and 1 Cu at 2.34 Å. At a charge of −3, with one unpaired electron and 65% of the atoms' spin on one B and two Cu, one B atom nearby moves 2.4 Å, into the empty site, and then has 1 B at 1.64 Å and 2 Cu at 1.88 to 1.98 Å.", "At a charge of −4 it or the atoms near it can rearrange, but the best such structure that was found misses being stable by 0.65 eV where it comes nearest: one Cu atom nearby moves 1.9 Å, and then has 2 B at 2.02 to 2.09 Å, 1 S at 2.33 Å and 2 Cu at 2.47 to 2.80 Å, while one other Cu atom moves 1.7 Å.", "These energies put the crystal 21 meV per atom above its competing phases of other formulas, which is within the functional's error, so it is taken as level with them, which narrows the chemical potentials' range or fixes them.", "At a charge of −1 the defect can capture a hole from the valence-band top, which frees 1.59 eV. The atoms then move, by 2.0 amu^½ Å in mass-weighted distance, and give 0.15 eV to phonons, so the emission peaks at 1.44 eV. Of that relaxation, 0.02 eV is the correction for the cell's size, mostly for the ions' polarisation beyond it. The motion and its forces are only those within the cell. By the forces that set off that motion, the phonons' mean energy is 49 meV, and so the Huang–Rhys factor is 3.0. That makes the band 0.20 eV wide at half its height in the cold, and 0.23 eV at 300 K. The two states' parabolas cross 3.6 eV up, which is the classical barrier to capture without light. Any error in HSE06's gap passes into these energies. Stiff modes rule the phonons' mean energy, so the Huang–Rhys factor is a lower bound. In our tests in GaN, this method's emission peaks were 0.15 to 0.9 eV too low.", "At a charge of −3 the defect has more electrons than its kind usually holds. The extra electrons may be trapped on the host's atoms beside it, and no run shows whether they would be lower if trapped far away.", "A charge more negative than −2 would be unusual for this defect, and isn't counted. Whether a charge more negative than −2 is stable isn't known, since that turns on an energy that this method can't give.", "These numbers aren't settled, and are only for information. With the Fermi level at the valence-band top, the formation energy came out at 7.92 eV at a charge of −3 and 11.13 eV at −4. Counted from the valence-band top, the runs put the level (−2/−3) at 2.04 eV.", "The level (+2/0) lies inside r²SCAN's own valence band, and would leave the gap if it moved with that edge to HSE06's. At a charge of 0 and −1 it has in effect become Cu on S's site beside a vacancy of Cu. At a charge of −3 it has in effect become B on S's site beside a vacancy of B. No barrier to that change was calculated, so a plain vacancy may persist, with other levels. Only the nearest neighbours are listed, so longer bonds may be left out. HSE06 often makes so wide a gap too narrow, by a few tenths of an eV or, in the widest, by over 2 eV, so levels may lie further from one edge or both than is given, and one just inside the true gap may be missed. The edges' error also passes into the formation energies of charged states, and of those with a shallow or localised carrier."]}, "run_times": {"this_property": ["Our DFT code, r²SCAN single point (8 atoms, 75 k-points): 9 s on 4 vCPUs (AMD EPYC).", "Our DFT code, HSE06 single point with band energies (8 atoms, 75 k-points, bands at 3 k-points): 45 s on 16 vCPUs (AMD EPYC).", "Our DFT code, r²SCAN single point with band energies (8 atoms, 180 k-points, bands at 4 k-points): 15 s on 4 vCPUs (AMD EPYC).", "Our DFT code, r²SCAN DFPT Γ-point phonons, permittivity and Born charges with their ground state (8 atoms, 128 k-points, further k-points of its own for the field's response): 28 s on 16 vCPUs (AMD EPYC).", "pydefect, finite-size charge corrections, 25 runs: 2 to 3 s each on 4 vCPUs, summing to 65 s.", "Its runs, timed or not, include those on the perfect crystal, and any on an element, but not those behind its hull of competing phases."]}}